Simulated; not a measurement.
{"formula": "Sc3MgZr4", "space_group": "P-1", "property": "electric field gradients and quadrupole couplings", "method": {"name": "r²SCAN", "program": "dft", "known_error": "In our tests on 74 crystals, 83 quadrupole couplings of various elements lay typically 10% from the measured ones, and within 25% four times in five, though small ones can be far off."}, "notes": ["The gradients are for atoms at rest. Vzz is the tensor's principal value of largest size. A coupling is the size of eQVzz/h, for the isotope's tabulated quadrupole moment Q (Stone, IAEA, INDC(NDS)-0833, 2021). A site's number counts its element's sites in the structure's order."], "caution": "Some of these results are doubtful; see the notes after them.", "structure": {"cell": {"a": 3.132, "b": 6.159, "c": 10.488, "alpha": 103.78, "beta": 90.81, "gamma": 103.86}, "sites": [["Sc", "1a", 0, 0, 0], ["Sc", "2i", 0.0997, 0.6463, 0.7391], ["Mg", "1e", 0.5, 0.5, 0], ["Zr", "2i", 0.1903, 0.8784, 0.2522], ["Zr", "2i", 0.3618, 0.2367, 0.5149]], "relaxed_in": "r²SCAN", "starting_structure": "a calculated one from the Alexandria database"}, "values": {"sites": {"Sc1": {"Vzz_1e21_V_per_m2": 3.99, "asymmetry": 0.27, "Vzz_axis": "at 46° to its shortest bond (to Zr)", "isotope": "45Sc", "quadrupole_coupling_size_MHz": 21.2, "highest_NQR_line_MHz": 4.52}, "Sc2": {"Vzz_1e21_V_per_m2": 1.3, "asymmetry": 0.48, "Vzz_axis": "towards a neighbouring Zr", "isotope": "45Sc", "quadrupole_coupling_size_MHz": 6.9, "highest_NQR_line_MHz": 1.44}, "Mg": {"Vzz_1e21_V_per_m2": 0.91, "asymmetry": 0.72, "isotope": "25Mg", "quadrupole_coupling_size_MHz": 4.37, "highest_NQR_line_MHz": 1.21}, "Zr1": {"Vzz_1e21_V_per_m2": -3.12, "asymmetry": 0.91, "isotope": "91Zr", "quadrupole_coupling_size_MHz": 13.3, "highest_NQR_line_MHz": 3.56}, "Zr2": {"Vzz_1e21_V_per_m2": -1.57, "asymmetry": 0.41, "isotope": "91Zr", "quadrupole_coupling_size_MHz": 6.68, "highest_NQR_line_MHz": 1.94}}}, "ground_state": {"method": "r²SCAN", "program": "dft", "energy_above_hull_meV_per_atom": 78, "magnetic_order": "none"}, "notes_on_the_results": {"notes": ["At Mg, Zr1 and Zr2, a coarser mesh of k-points may change the gradient by up to a quarter, or by 0.04 × 10²¹ V/m² where it is small.", "Where the asymmetry is near 1, Vzz's sign and axis say little."]}, "run_times": {"this_property": ["r²SCAN single point with electric field gradients, 2 runs (8 atoms): 29 s (1,100 k-points) and 55 s (2,366 k-points) on 16 vCPUs (AMD EPYC)."]}}